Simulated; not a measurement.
{"formula": "Ag2CuAsO4", "space_group": "P1", "property": "point defect", "of": {"defect": "interstitial H"}, "method": {"name": "HSE06 supercell at one k-point, with the atoms held where r²SCAN left them after a search in PBEsol, and corrected for its size", "program": "VASP 6.6.1, with our DFT code for the band gap and the permittivities, and pydefect 0.10.1 for the correction", "known_error": "Hydrogen's levels were 0.09 eV from measured ones on average in eight semiconductors."}, "notes": ["Charges from +1 to −1 were calculated, in a supercell of 64 atoms whose images lie 10.1 Å apart. There, at one mean-value k-point, away from Γ, VASP relaxed twelve defect structures with PBEsol, and then, with r²SCAN, the best at each charge that the defect held. A relaxation stops, often at its first step in the second functional, once it is predicted to gain under 4 meV more in the first or 8 meV in the second, and that gain is counted. One that runs out of steps may have up to 50 meV left. The size correction (after Kumagai and Oba) uses a static permittivity of 10.7 to 12.7 by axis.", "Only its likeliest places were calculated, so a lower one may have been missed. Only the nearest neighbours are listed, so longer bonds may be left out.", "A shallow level's depth isn't the hybrid's own, since the model takes its mass and permittivity from the study in r²SCAN.", "The remaining notes are on the crystal's structure and ground state.", "r²SCAN binds monovalent Cu in oxides too weakly against divalent Cu and the metal, by about 0.1 eV for each Cu atom in our test against measurement. So it makes Cu₂O unstable against CuO and Cu, though the real one is stable.", "r²SCAN puts Cu's and Ag's filled d levels too high, so such a compound's gap is typically 0.8 to 1.5 eV too narrow, and can close."], "caution": "Some of these results are doubtful; see the notes after them.", "structure": {"cell": {"a": 4.998, "b": 5.058, "c": 5.294, "alpha": 63.7, "beta": 64.95, "gamma": 85.22}, "sites": [["Ag", "1a", 0, 0, 0], ["Ag", "1a", 0.1661, 0.7502, 0.5344], ["Cu", "1a", 0.3814, 0.6061, 0.9755], ["As", "1a", 0.7407, 0.3126, 0.4837], ["O", "1a", 0.0924, 0.2628, 0.2618], ["O", "1a", 0.5272, 0.9908, 0.6308], ["O", "1a", 0.6147, 0.5976, 0.2576], ["O", "1a", 0.753, 0.3794, 0.7667]], "relaxed_in": "r²SCAN", "starting_structure": "a calculated one from the Alexandria database"}, "values": {"host_band_gap_eV": 1.1, "stable_charges": [1, 0], "transition_levels": [{"charges": "+1/0", "above_valence_band_eV": 0.99, "below_conduction_band_eV": 0.11, "kind": "shallow donor"}]}, "ground_state": {"method": "r²SCAN", "program": "our DFT code", "energy_above_hull_meV_per_atom": 71, "magnetic_order": "none"}, "notes_on_the_results": {"notes": ["VASP then ran HSE06 on three of the defect's structures and on the perfect cell, with the atoms held. Those are the states that were stable in r²SCAN or might become so, and the hybrid hasn't tested any other charge. The valence-band top is the perfect cell's highest level, moved by r²SCAN's step from its k-point to the true top, and the gap of 1.1 eV is HSE06's by our DFT code.", "As the Fermi level rises through the gap, the defect's charge goes from +1 to 0. (+1/0) is shallow: no deeper state of its electron was found, and a hydrogen-like model with a calculated band mass of 1.1 free-electron masses binds it by roughly 0.11 eV. No negative state was found to be stable in the gap.", "Counting from the valence-band top, the study from r²SCAN's energies, in the same gap, has (+1/0) shallow, about 0.11 eV from the conduction-band bottom by a hydrogen-like model.", "At a charge of +1, it has 1 O at 1.02 Å.", "These further numbers aren't settled. Another state at a charge of 0 isn't counted, since some of the charge is in a band. If it is counted, then by HSE06's own states, at +1 and 0, (+1/0) lies 0.19 eV inside the conduction band. The energy of so spread an electron depends on the cell. At its one k-point, the perfect crystal's lowest empty level lies 0.56 eV above the conduction-band bottom, and the electron gains up to 0.15 eV by exchange with itself."]}, "run_times": {"this_property": ["Our DFT code, r²SCAN single point (8 atoms, 100 k-points): 7 s on 4 vCPUs (Intel Xeon 6975P-C).", "Our DFT code, HSE06 single point with band energies (8 atoms, 150 k-points, bands at 2 k-points): 2.1 min on 16 vCPUs (AMD EPYC).", "Our DFT code, r²SCAN single point with band energies (8 atoms, 180 k-points, bands at 4 k-points): 24 s on 4 vCPUs (Intel Xeon 6975P-C).", "Our DFT code, r²SCAN DFPT Γ-point phonons, permittivity and Born charges with their ground state (8 atoms, 216 k-points, further k-points of its own for the field's response): 1.9 min on 16 vCPUs (AMD EPYC).", "pydefect, finite-size charge corrections, 13 runs: 2 to 3 s each on 4 vCPUs, summing to 31 s.", "Its runs, timed or not, include those on the perfect crystal, and the semilocal search for the defect's structures."]}}